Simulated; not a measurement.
{"formula": "SmAg2Si2", "space_group": "I4/mmm", "property": "Bader charges", "method": {"name": "r²SCAN, with Bader's analysis of the density", "program": "our DFT code", "known_error": "In our tests on ten compounds of lanthanides with 4f in the core, our DFT code's charge on the lanthanide was 0.03 to 0.08 e higher than VASP's, and no other element's differed by more."}, "notes": ["A Bader charge is not an oxidation state: in a salt it's usually smaller, and in an alloy it also counts how the atoms share the space.", "Our own script averages the atoms' charges, and gives any maximum of the density on a bond between two like atoms of a non-metal or metalloid to those atoms.", "Electrons between the atoms, as in an electride, count as an atom's unless the density has a maximum there.", "The remaining notes are on the crystal's structure and ground state.", "Sm is calculated as trivalent, with its 4f electrons held in the core, so their moment and levels are left out. Its PAW file is pslibrary's, regenerated with an added f projector that was set by agreement with VASP."], "values": {"mean_charges_e": {"Sm": 1.59, "Ag": -0.37, "Si": -0.43}, "mean_basin_volumes_Å3": {"Sm": 18.9, "Ag": 18.9, "Si": 18.5}}, "structure": {"cell": {"a": 4.188, "c": 10.688}, "sites": [["Sm", "2a", 0, 0, 0], ["Ag", "4d", 0, 0.5, 0.25], ["Si", "4e", 0, 0, 0.3923]], "relaxed_in": "r²SCAN", "starting_structure": "a measured one from the Crystallography Open Database"}, "ground_state": {"method": "r²SCAN", "program": "our DFT code", "energy_above_hull_meV_per_atom": 0, "magnetic_order_without_4f_moments": "none"}, "run_times": {"this_property": ["Our DFT code, r²SCAN single point with Bader charges (5 atoms, 972 k-points): 13 s on 4 vCPUs (AMD EPYC)."]}}